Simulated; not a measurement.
{"formula": "Ho3GaS6", "space_group": "Cmc2_1", "property": "surface energy and band edges", "of": {"face": "(2 2 1)", "terminations": ["2 S, with S at 0.29 Å beneath it as cut", "S, with S at 0.34 Å, S at 0.66 Å and S at 0.75 Å beneath it as cut"]}, "method": {"name": "r²SCAN on a slab", "program": "our DFT code"}, "notes": ["The cut breaks 10.8 Ho–S (2.66 to 3.01 Å) and 0.8 Ga–S (2.28 Å) bonds per nm², for the two new faces together.", "The slab's two sides differ, so its energy and stress are their means, and any pair of numbers is in the order of the terminations.", "The slab is bare and stoichiometric. A learned potential (PET-OMat) chose its cut.", "The remaining notes are on the crystal's structure and ground state.", "Ho is calculated as trivalent, with its 4f electrons held in the core, so their moment and levels are left out. Its PAW file is pslibrary's, regenerated with an added f projector that was set by agreement with VASP.", "The gap in r²SCAN is usually too narrow, but the 4f levels that are left out, above all Pr's and Tb's, can really lie inside a wide gap, and make the real one narrower still."], "caution": "Some of these results are doubtful; see the notes after them.", "structure": {"cell": {"a": 10.622, "b": 13.193, "c": 6.415}, "sites": [["Ho", "4a", 0, 0.0978, 0], ["Ho", "8b", 0.1848, 0.4006, 0.0896], ["Ga", "4a", 0, 0.299, 0.626], ["S", "4a", 0, 0.2826, 0.275], ["S", "4a", 0, 0.4595, 0.7714], ["S", "8b", 0.1627, 0.0307, 0.2936], ["S", "8b", 0.1656, 0.2325, 0.8054]], "relaxed_in": "r²SCAN", "starting_structure": "a calculated one from the Materials Project", "slab": {"atoms": 100, "thickness_A": 17.4, "surface_cell": {"a": 8.47, "b": 15.37, "gamma": 83.2}}}, "values": {"mean_surface_energy_J_per_m2": null, "ionisation_energy_eV": null, "electron_affinity_eV": null}, "ground_state": {"method": "r²SCAN", "program": "our DFT code", "energy_above_hull_meV_per_atom": 0, "magnetic_order_without_4f_moments": "none"}, "notes_on_the_results": {"notes": ["As cut, the slab has an electric field inside, from a polar cut or from charge that passes between its sides, and it wasn't relaxed. Another termination of this face needn't have one. Such a field tilts a slab's levels, and makes its energy depend on its thickness. So its figures are unreliable, and none is given as a value."], "on_the_method": {"known_error": "None applies, since it gives no value."}}, "run_times": {"this_property": ["The learned potential PET-OMat, first guess at the structure, which DFT may not use (20 atoms): 9 s on 4 vCPUs (Intel Xeon).", "The learned potential PET-OMat, screening and relaxations of candidate slabs, 4 runs (at most 128 atoms): from 91 s (1 face) to 9.0 min (13 faces) on 16 vCPUs (AMD EPYC), summing to 17 min.", "Our DFT code, r²SCAN relaxation in a fixed cell (40 atoms, 6 k-points, cell with vacuum, 4 steps): 49 s on 4 vCPUs (Intel Xeon 6975P-C).", "Our DFT code, r²SCAN relaxation in a fixed cell, 5 runs (6 k-points, cell with vacuum): from 19 s (40 atoms, 5 steps) to 46 s (60 atoms, 8 steps) on 16 vCPUs (AMD EPYC), summing to 2.5 min.", "Our DFT code, r²SCAN single point, 10 runs: from 22 s (20 atoms, 36 k-points) to 94 s (40 atoms, 12 k-points, cell with vacuum) on 4 vCPUs, summing to 7.0 min.", "Our DFT code, r²SCAN single point, 10 runs: from 24 s (40 atoms, 28 k-points) to 6.8 min (200 atoms, 4 k-points, cell with vacuum) on 16 vCPUs (AMD EPYC), summing to 24 min.", "Our DFT code, r²SCAN single point (200 atoms, 16 k-points, cell with vacuum): 17 min on 32 vCPUs (Intel Xeon).", "Our DFT code, r²SCAN single point with band energies, 3 runs (60 atoms, cell with vacuum): from 53 s (8 k-points, bands at 14 k-points) to 87 s (12 k-points, bands at 16 k-points) on 16 vCPUs (AMD EPYC), summing to 3.5 min.", "Our DFT code, r²SCAN single point with band energies, 2 runs (20 atoms, bands at 1 k-point): 15 s (16 k-points) and 24 s (36 k-points) on 4 vCPUs (AMD EPYC).", "Our DFT code, HSE06 single point with band energies (20 atoms, 36 k-points, bands at 3 k-points): 4.6 min on 16 vCPUs (AMD EPYC).", "Our DFT code, HSE06 single point, 3 runs (40 atoms, 4 k-points, cell with vacuum): 12 to 22 min each on 16 vCPUs (AMD EPYC), summing to 49 min.", "Together these used 37 vCPU-hours.", "These runs were for 6 cuts of its faces together."]}}